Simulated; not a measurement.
{"formula": "BaTb2NiO5", "space_group": "Immm", "property": "relaxed structure and formation energy", "method": {"name": "r²SCAN+U (U = 2.4 eV on Ni)", "program": "our DFT code", "known_error": "On oxides and halides with a U in our tests, it missed measured formation enthalpies by 0.03 eV per atom and volumes by 1% on average. Its competing phases and elements may have used any of our builds. Put on one zero, their energies agreed within 0.13 meV per atom in nine of ten, but about one magnetic run in fifty ended in another state."}, "notes": ["A learned potential took the relaxation's first steps, and DFT finished it. No distortion of lower symmetry was looked for, except any that an order of spins or orbitals brings, so the crystal may be unstable against one.", "The hull is built from a list of measured and predicted phases of these elements, in the same method. Most of those were relaxed by a learned potential and then loosely by DFT, which in a few left the potential's cell as it was.", "The energies of the metals with a U, and of O₂, F₂ and Cl₂, each have a shift that is fitted to measured formation enthalpies.", "A label such as O1 counts that element's sites, in the structure's order.", "The formation energy is relative to bcc Ba, hcp Tb (taken without spin, though weak 5d moments would lower that metal by about 20 meV per atom in r²SCAN with 4f frozen), Ni's fitted energy and O₂'s fitted energy.", "Our list of phases has no other structure of this formula, so none was compared.", "Tb is calculated as trivalent, with its 4f electrons held in the core, so their moment and levels are left out. Its PAW file is pslibrary's, regenerated with an added f projector that was set by agreement with VASP.", "Holding 4f in the core leaves false steps in formation energy from one lanthanide to the next. In our tests against measurement, and relative to La₂O₃, the sesquioxides in plain r²SCAN are bound too weakly by 0.4 eV for each Pr, 0.25 for Nd and 0.1 for Sm, and too strongly by up to 0.1 for Tb to Er and 0.2 for Tm. Gd's and Lu's, with 4f in the valence, are 0.15 and 0.2 too weak on that scale. The steps are smaller in alloys. The energy above the hull mostly cancels these steps. A frozen 4f shell overstates the lanthanides' contraction. In our r²SCAN tests against measured cells, insulators' volumes were typically 2% too large with Pr or Nd and 1 to 2% too small with Dy to Tm, against 0.5% too large with Y, La or Lu. Tb's filled 4f level can really lie above the anions' bands, and narrow the gap greatly. Tb₂O₃'s measured optical gap is 3.8 eV (quoted by Gillen et al., arXiv:1208.0503), while in our test HSE06 gave 5.1 with Tb's 4f shell frozen.", "Its gap is called direct or indirect in the zone of the magnetic cell, which is twice as large as the crystal's primitive cell and folds its bands.", "In our tests on oxides of divalent Mn or Ni, the gap in r²SCAN with a U was mostly too narrow, by up to 1.8 eV.", "r²SCAN+U can choose the wrong magnetic order, or give one to a crystal that really has none."], "structure": {"cell": {"a": 3.775, "b": 5.781, "c": 11.396}, "sites": [["Ba", "2a", 0, 0, 0], ["Tb", "4j", 0.5, 0, 0.2971], ["Ni", "2c", 0.5, 0.5, 0], ["O", "2d", 0.5, 0, 0.5], ["O", "8l", 0, 0.2401, 0.3512]], "relaxed_in": "r²SCAN+U (U = 2.4 eV on Ni)", "before_relaxation": {"source": "a calculated one from the Materials Project", "space_group": "Immm", "cell": {"a": 3.804, "b": 5.829, "c": 11.48}, "sites": [["Ba", "2a", 0, 0, 0], ["Tb", "4j", 0.5, 0, 0.2968], ["Ni", "2c", 0.5, 0.5, 0], ["O", "2d", 0.5, 0, 0.5], ["O", "8l", 0, 0.2403, 0.3507]]}}, "values": {"formation_energy_eV_per_atom": -3.142, "energy_above_hull_meV_per_atom": 3, "band_gap_eV": 2.68, "gap_is_direct": false, "least_direct_gap_eV": 2.91, "density_g_per_cm3": 7.93, "volume_Å3_per_atom": 13.82, "magnetic_order_without_4f_moments": "antiferromagnetic", "kind_of_order_is_decided_in_this_method": true, "net_moment_without_4f_moments_μB_per_formula_unit": 0.0, "dimensions_of_bonding": 3, "is_polar": false, "nearest_neighbours_Å": {"Ni–O": 1.89, "Tb–O": 2.26, "Ba–O": 2.89}, "neighbours": {"Ba": "10 O (2 at 2.89 and 8 at 2.95 Å)", "Tb": "7 O (2 at 2.26, 1 at 2.31 and 4 at 2.42 Å)", "Ni": "6 O (2 at 1.89 and 4 at 2.19 Å, the nearest two 180° apart) [NiO₆ octahedron, uneven bonds, angles 79 to 101°]", "O1": "2 Ni at 1.89 Å (180° apart), 2 Tb at 2.31 Å and 2 Ba at 2.89 Å", "O2": "1 Ni at 2.19 Å, 3 Tb (1 at 2.26 and 2 at 2.42 Å) and 2 Ba at 2.95 Å"}, "shortest_distances_of_other_pairs_Å": {"Tb–Ni": 2.98, "Ba–Ni": 3.45, "Tb–Tb": 3.62, "Ba–Tb": 3.7, "Ba–Ba": 3.78, "Ni–Ni": 3.78}, "lowest_mixture_of_other_formulas": [{"formula": "Ba5Tb8Ni4O21", "space_group": "I4/m", "share_of_atoms": 0.844, "formation_energy_eV_per_atom": -3.137, "structure_is_by_analogy": true}, {"formula": "Tb2O3", "space_group": "Ia-3", "share_of_atoms": 0.111, "formation_energy_eV_per_atom": -3.96, "structure_is_from": "the Materials Project"}, {"formula": "NiO", "space_group": "Fm-3m", "share_of_atoms": 0.044, "formation_energy_eV_per_atom": -1.234, "structure_is_from": "the Materials Project"}], "energy_above_that_mixture_meV_per_atom": 3}, "measured": ["Measured: volume 13.90 Å³/atom (diffraction)."], "notes_on_the_results": {"notes": ["Through its 10 O, Ba shares faces with 2 Ba, 4 Tb and 4 Ni, edges with 4 Tb, and corners with 2 Ba and 8 Tb. Through its 7 O, Tb shares faces with 2 Ba and 2 Ni, edges with 2 Ba and 6 Tb, and corners with 4 Ba, 1 Tb and 2 Ni. Through its 6 O, Ni shares faces with 4 Ba and 4 Tb, and corners with 4 Tb and 2 Ni (Ni–O–Ni 180°).", "The relaxed crystal is itself among the listed phases, one from the Materials Project, and the Materials Project or the COD lists a sample in its space group.", "Occupations of the d shells' natural orbitals, out of 1 for each spin, with U = 2.4 eV on Ni: Ni, majority 1.00 × 2, 0.99 × 2, 0.98 and minority 1.00, 0.99 × 2, 0.21, 0.13."]}, "run_times": {"relaxation_and_ground_state": ["The learned potential PET-OMat, first guess at the structure, which DFT may not use (9 atoms): 5 s on 4 vCPUs (AMD EPYC).", "Our DFT code, r²SCAN+U single point, 10 runs: from 8 s (9 atoms, 64 k-points, spin-polarised) to 24 s (9 atoms, 320 k-points, spin-polarised) on 4 vCPUs (AMD EPYC), summing to 2.6 min.", "Our DFT code, r²SCAN+U single point (18 atoms, 180 k-points, spin-polarised): 15 s on 16 vCPUs (AMD EPYC).", "Our DFT code, r²SCAN+U relaxation (9 atoms, 64 k-points, spin-polarised, 6 steps): 19 s on 4 vCPUs (AMD EPYC).", "Our DFT code, r²SCAN+U single point with band energies, 3 runs (18 atoms, 180 k-points, spin-polarised): from 16 s (bands at 11 k-points) to 39 s (bands at 107 k-points) on 16 vCPUs (AMD EPYC), summing to 80 s.", "Together these used 37 vCPU-minutes."]}}